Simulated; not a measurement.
{"material": "Al(111) on MgO(110) (rock salt structure)", "family": "metal films on oxides and halides", "design": {"metal": "Al(111)", "substrate": "MgO(110)"}, "interface": "Al(111) on MgO(110) (rock salt structure)", "metal_structure": "fcc", "model": "A clean film on a clean face, at 0 K. It is strained to a common cell with at least six of its atoms to a layer, and never to a smaller one or a multiple of that, even where the two lattices match, so it usually meets the face at many different sites. The work of adhesion is the work to part them, or twice the metal's surface energy if that is less. The contact angle follows from it by the Young–Dupré equation.", "method": "r²SCAN+rVV10 with PAW at 450 eV, in the DFT code. The learned potential PET-MAD searched for the face's reconstruction and the film's placing, and DFT relaxed the lowest that it found, with the ceramic's lower half held and the film's outer layers rigid. There is no dipole correction. Each material's crystal and surface energy, and an insulator's band edges, were calculated once beforehand, and aren't among this design's timed runs.", "check_against_measurements": {"summary": "The work of adhesion was compared with published wetting, mostly read at second hand (Harding 1970, Ogino 1973, Li 1992, Gladkikh 2015, and others). Nearly all is of liquid drops, whose works were divided by 0.78, the median ratio of the liquids' measured tensions to the calculated surface energies. On 46 pairs, changes were 0.73 J/m² off, against 0.84 for predicting none, but changes of substrate alone were no better than predicting none, and Fe, Co and Ni on silica came out about 1 J/m² too low. So the least change is supported only for a change of metal. A single contact angle, fitted to all pairs, does better, at 0.60. Pairs that reacted in the laboratory were left out, though some are allowed here, such as Ti on MgO. The angle was not scored, and the height and the barrier are unchecked. Three pairs that were found later, on Y₂O₃ and BaTiO₃, were missed by 0.4 to 0.6 J/m², and leave those figures nearly as they are. Only 16 of the listed crystals were compared, so the rest are unchecked, as are films of Sb, Bi and compounds.", "properties": {"work of adhesion": {"bar": "missed, with an error in a change of 0.73 J/m² where at most 0.45 was allowed, and 73% of signs right where 80% were needed", "least_change_taken_as_resolved": "0.8 J/m²"}}, "failed": {"a work of adhesion's change between two substrates": "an error in a change of 0.68 J/m², against a bar of 0.45 and 0.60 for predicting no change"}}, "caution": "Some of these results are doubtful; see the notes after them.", "work_of_adhesion_J_per_m2": 2.0, "work_to_part_J_per_m2": 2.0, "work_to_part_before_sides_relax_J_per_m2": 2.68, "work_to_part_by_PET_MAD_J_per_m2": 1.7, "given_back_as_sides_relax_J_per_m2": {"film": 0.52, "ceramic": 0.15}, "contact_angle_degrees": 19, "metal_surface_energy_J_per_m2": 1.03, "ceramic_surface_energy_mean_of_both_faces_J_per_m2": 2.67, "first_layer_above_highest_ceramic_atom_angstrom": 2.25, "first_layer_to_nearest_ceramic_atom": {"Al–O": {"least_angstrom": 1.83, "mean_angstrom": 2.83, "film_atoms": 13, "film_atoms_near_the_least": 6, "near_means_within_angstrom": 0.35}, "Al–Mg": {"least_angstrom": 2.78, "mean_angstrom": 2.93, "film_atoms": 13, "film_atoms_near_the_least": 13, "near_means_within_angstrom": 0.35}}, "in_the_top_angstrom_of_a_cell_of_the_bare_face": "1 O and 1 Mg", "area_angstrom2": 87.1, "film_principal_strains": [0.0007, -0.0283], "angle_as_laid_between_film_shortest_in_plane_bond_and_face_shortest_repeat_degrees": 6.7, "k_mesh": [4, 2, 1], "electron_barrier_with_HSE06_edges_eV": 2.19, "ceramic_HSE06_gap_on_its_mesh_eV": 6.61, "barrier_range_over_the_middle_atoms_eV": 0.36, "barrier_definition": "The bulk's HSE06 conduction edge, lined up on the electrostatic potential at the slab's middle atoms, less the slab's r²SCAN+rVV10 Fermi level. The range is the span of those atoms' line-ups. That span is between single sites of a thin, relaxed slab, and isn't the mean's error. In 173 test designs the innermost atoms alone moved the mean by at most about 0.25 eV.", "bulk_HSE06_and_r2SCAN_edges_seconds_on_16_CPUs": 3, "structure_relaxed_by_PET_MAD": {"cell_angstrom": [[-5.933, 4.195, 0.0], [-8.899, -8.39, 0.0], [0.0, 0.0, 27.886]], "elements": ["O", "O", "O", "O", "O", "O", "O", "Mg", "Mg", "Mg", "Mg", "Mg", "Mg", "Mg", "O", "O", "O", "O", "O", "O", "O", "Mg", "Mg", "Mg", "Mg", "Mg", "Mg", "Mg", "O", "O", "O", "O", "O", "O", "O", "Mg", "Mg", "Mg", "Mg", "Mg", "Mg", "Mg", "O", "O", "O", "O", "O", "O", "O", "Mg", "Mg", "Mg", "Mg", "Mg", "Mg", "Mg", "O", "O", "O", "O", "O", "O", "O", "Mg", "Mg", "Mg", "Mg", "Mg", "Mg", "Mg", "O", "O", "O", "O", "O", "O", "O", "Mg", "Mg", "Mg", "Mg", "Mg", "Mg", "Mg", "Al", "Al", "Al", "Al", "Al", "Al", "Al", "Al", "Al", "Al", "Al", "Al", "Al", "Al", "Al", "Al", "Al", "Al", "Al", "Al", "Al", "Al", "Al", "Al", "Al", "Al", "Al", "Al", "Al", "Al", "Al", "Al", "Al", "Al", "Al", "Al", "Al", "Al", "Al", "Al", "Al", "Al", "Al", "Al", "Al", "Al", "Al", "Al", "Al", "Al", "Al", "Al"], "positions_angstrom": [[-11.869, -2.095, 5.5], [-8.902, -2.095, 5.5], [-2.969, -2.095, 5.5], [-5.936, -2.095, 5.5], [-5.936, 2.1, 5.5], [-11.869, -6.29, 5.5], [-8.902, -6.29, 5.5], [-11.868, -4.196, 5.569], [-8.902, -4.196, 5.569], [-8.902, -0.0, 5.569], [-5.935, -4.196, 5.569], [-5.935, -0.0, 5.569], [-2.969, -0.0, 5.569], [-0.002, -0.0, 5.569], [-10.384, -4.195, 6.916], [-7.418, -4.195, 6.916], [-7.418, 0.0, 6.916], [-4.452, -4.195, 6.916], [-4.452, 0.0, 6.916], [-1.485, 0.0, 6.916], [-13.351, -4.195, 6.916], [-10.384, -2.098, 6.87], [-7.417, -2.098, 6.87], [-7.417, 2.097, 6.87], [-4.451, -2.098, 6.87], [-4.451, 2.097, 6.87], [-10.384, -6.293, 6.87], [-7.417, -6.293, 6.87], [-11.866, -2.098, 8.44], [-8.899, -2.098, 8.44], [-2.966, -2.098, 8.44], [-5.933, -2.098, 8.44], [-5.933, 2.098, 8.44], [-2.966, 2.098, 8.44], [-8.899, -6.293, 8.44], [-11.866, -4.195, 8.44], [-8.899, -4.195, 8.44], [-8.899, 0.0, 8.44], [-5.933, -4.195, 8.44], [-5.933, -0.0, 8.44], [-2.966, -0.0, 8.44], [0.0, 0.0, 8.44], [-10.389, -4.198, 9.92], [-7.417, -4.194, 9.867], [-7.412, 0.003, 9.927], [-4.446, -4.191, 9.918], [-4.446, 0.002, 9.933], [-1.485, -0.002, 9.932], [-13.354, -4.198, 9.93], [-10.383, -2.097, 9.873], [-7.417, -2.102, 9.881], [-7.414, 2.098, 9.886], [-4.45, -2.099, 9.88], [-4.451, 2.096, 9.887], [-10.382, -6.292, 9.881], [-7.417, -6.289, 9.882], [-11.865, -2.102, 11.411], [-8.906, -2.088, 11.412], [-2.959, -2.098, 11.44], [-5.922, -2.089, 11.419], [-5.933, 2.096, 11.446], [-2.975, 2.097, 11.443], [-8.914, -6.299, 11.422], [-11.886, -4.177, 11.426], [-8.899, -4.192, 11.392], [-8.882, -0.016, 11.423], [-5.943, -4.194, 11.388], [-5.938, -0.019, 11.437], [-2.966, -0.002, 11.432], [0.004, 0.016, 11.44], [-10.412, -4.182, 12.829], [-7.422, -4.192, 12.686], [-7.408, -0.016, 12.855], [-4.429, -4.197, 12.821], [-4.446, -0.011, 12.872], [-1.485, 0.004, 12.871], [-13.359, -4.179, 12.865], [-10.387, -2.091, 12.795], [-7.421, -2.256, 12.855], [-7.416, 2.088, 12.846], [-4.461, -2.113, 12.821], [-4.451, 2.098, 12.848], [-10.376, -6.276, 12.827], [-7.417, -6.129, 12.853], [-16.289, -4.179, 14.754], [-19.278, -4.243, 14.758], [-11.964, -1.962, 15.485], [-14.851, -1.968, 15.479], [-17.81, -2.086, 15.491], [-14.793, -6.306, 15.498], [-8.836, 2.051, 15.511], [-11.902, 1.954, 15.498], [-14.856, 2.015, 15.49], [-10.451, -4.155, 14.68], [-13.369, -4.126, 14.72], [-7.391, -0.085, 14.708], [-10.354, -0.023, 14.673], [-14.606, -4.7, 17.724], [-17.337, -5.004, 17.79], [-10.68, -1.823, 17.785], [-13.469, -2.157, 17.773], [-16.249, -2.513, 17.74], [-19.025, -2.818, 17.749], [-6.944, 1.064, 17.737], [-9.664, 0.756, 17.751], [-12.375, 0.409, 17.7], [-15.101, 0.085, 17.599], [-11.884, -4.384, 17.626], [-11.165, 3.077, 17.776], [-7.947, -1.468, 17.8], [-13.194, -5.39, 20.083], [-15.932, -5.712, 20.083], [-9.314, -2.485, 20.083], [-12.053, -2.808, 20.083], [-14.791, -3.131, 20.083], [-17.529, -3.453, 20.083], [-5.435, 0.419, 20.083], [-8.174, 0.096, 20.083], [-10.912, -0.226, 20.083], [-13.65, -0.549, 20.083], [-16.388, -0.872, 20.083], [-9.771, 2.355, 20.083], [-12.509, 2.033, 20.083], [-16.084, -4.099, 22.386], [-18.822, -4.422, 22.386], [-12.205, -1.194, 22.386], [-14.943, -1.517, 22.386], [-17.682, -1.84, 22.386], [-14.487, -6.358, 22.386], [-8.326, 1.71, 22.386], [-11.064, 1.387, 22.386], [-13.802, 1.065, 22.386], [-10.608, -3.453, 22.386], [-13.346, -3.776, 22.386], [-6.728, -0.549, 22.386], [-9.467, -0.872, 22.386]]}, "structure_relaxed_by_DFT": {"cell_angstrom": [[-5.933, 4.195, 0.0], [-8.899, -8.39, 0.0], [0.0, 0.0, 27.886]], "elements": ["O", "O", "O", "O", "O", "O", "O", "Mg", "Mg", "Mg", "Mg", "Mg", "Mg", "Mg", "O", "O", "O", "O", "O", "O", "O", "Mg", "Mg", "Mg", "Mg", "Mg", "Mg", "Mg", "O", "O", "O", "O", "O", "O", "O", "Mg", "Mg", "Mg", "Mg", "Mg", "Mg", "Mg", "O", "O", "O", "O", "O", "O", "O", "Mg", "Mg", "Mg", "Mg", "Mg", "Mg", "Mg", "O", "O", "O", "O", "O", "O", "O", "Mg", "Mg", "Mg", "Mg", "Mg", "Mg", "Mg", "O", "O", "O", "O", "O", "O", "O", "Mg", "Mg", "Mg", "Mg", "Mg", "Mg", "Mg", "Al", "Al", "Al", "Al", "Al", "Al", "Al", "Al", "Al", "Al", "Al", "Al", "Al", "Al", "Al", "Al", "Al", "Al", "Al", "Al", "Al", "Al", "Al", "Al", "Al", "Al", "Al", "Al", "Al", "Al", "Al", "Al", "Al", "Al", "Al", "Al", "Al", "Al", "Al", "Al", "Al", "Al", "Al", "Al", "Al", "Al", "Al", "Al", "Al", "Al", "Al", "Al"], "positions_angstrom": [[-11.869, -2.095, 5.5], [-8.902, -2.095, 5.5], [-2.969, -2.095, 5.5], [-5.936, -2.095, 5.5], [-5.936, 2.1, 5.5], [-11.869, -6.29, 5.5], [-8.902, -6.29, 5.5], [-11.868, -4.196, 5.569], [-8.902, -4.196, 5.569], [-8.902, -0.0, 5.569], [-5.935, -4.196, 5.569], [-5.935, -0.0, 5.569], [-2.969, -0.0, 5.569], [-0.002, -0.0, 5.569], [-10.384, -4.195, 6.916], [-7.418, -4.195, 6.916], [-7.418, 0.0, 6.916], [-4.452, -4.195, 6.916], [-4.452, 0.0, 6.916], [-1.485, 0.0, 6.916], [-13.351, -4.195, 6.916], [-10.384, -2.098, 6.87], [-7.417, -2.098, 6.87], [-7.417, 2.097, 6.87], [-4.451, -2.098, 6.87], [-4.451, 2.097, 6.87], [-10.384, -6.293, 6.87], [-7.417, -6.293, 6.87], [-11.866, -2.098, 8.44], [-8.899, -2.098, 8.44], [-2.966, -2.098, 8.44], [-5.933, -2.098, 8.44], [-5.933, 2.098, 8.44], [-2.966, 2.098, 8.44], [-8.899, -6.293, 8.44], [-11.866, -4.195, 8.44], [-8.899, -4.195, 8.44], [-8.899, 0.0, 8.44], [-5.933, -4.195, 8.44], [-5.933, 0.0, 8.44], [-2.966, 0.0, 8.44], [0.0, 0.0, 8.44], [-10.392, -4.199, 9.903], [-7.419, -4.195, 9.852], [-7.414, 0.002, 9.911], [-4.446, -4.192, 9.903], [-4.449, 0.0, 9.916], [-1.488, -0.004, 9.916], [-13.356, -4.199, 9.911], [-10.385, -2.098, 9.878], [-7.418, -2.105, 9.89], [-7.416, 2.096, 9.889], [-4.451, -2.101, 9.883], [-4.453, 2.096, 9.89], [-10.385, -6.292, 9.885], [-7.42, -6.286, 9.89], [-11.867, -2.103, 11.39], [-8.911, -2.092, 11.392], [-2.96, -2.102, 11.413], [-5.924, -2.092, 11.398], [-5.935, 2.093, 11.421], [-2.979, 2.096, 11.414], [-8.921, -6.301, 11.399], [-11.89, -4.177, 11.411], [-8.902, -4.195, 11.385], [-8.887, -0.021, 11.411], [-5.947, -4.196, 11.384], [-5.942, -0.022, 11.424], [-2.968, -0.004, 11.417], [0.001, 0.016, 11.424], [-10.413, -4.188, 12.802], [-7.426, -4.197, 12.661], [-7.415, -0.024, 12.83], [-4.442, -4.198, 12.801], [-4.448, -0.015, 12.84], [-1.489, 0.0, 12.841], [-13.365, -4.174, 12.829], [-10.39, -2.095, 12.782], [-7.427, -2.267, 12.856], [-7.418, 2.085, 12.825], [-4.459, -2.111, 12.799], [-4.452, 2.098, 12.826], [-10.383, -6.285, 12.808], [-7.422, -6.129, 12.852], [-16.308, -4.195, 14.7], [-19.285, -4.241, 14.698], [-11.967, -2.006, 15.487], [-14.862, -1.992, 15.495], [-17.801, -2.083, 15.484], [-14.79, -6.309, 15.49], [-8.858, 2.044, 15.5], [-11.93, 1.981, 15.499], [-14.918, 2.039, 15.488], [-10.444, -4.167, 14.638], [-13.374, -4.141, 14.659], [-7.416, -0.08, 14.662], [-10.395, -0.009, 14.64], [-14.608, -4.682, 17.768], [-17.329, -4.992, 17.807], [-10.678, -1.81, 17.809], [-13.464, -2.146, 17.81], [-16.247, -2.475, 17.799], [-19.011, -2.793, 17.78], [-6.922, 1.071, 17.785], [-9.634, 0.759, 17.804], [-12.346, 0.416, 17.778], [-15.082, 0.105, 17.693], [-11.882, -4.375, 17.676], [-11.142, 3.082, 17.79], [-7.923, -1.471, 17.8], [-13.183, -5.384, 20.097], [-15.921, -5.707, 20.097], [-9.304, -2.48, 20.097], [-12.042, -2.803, 20.097], [-14.78, -3.125, 20.097], [-17.519, -3.448, 20.097], [-5.425, 0.424, 20.097], [-8.163, 0.102, 20.097], [-10.901, -0.221, 20.097], [-13.639, -0.544, 20.097], [-16.378, -0.866, 20.097], [-9.76, 2.361, 20.097], [-12.498, 2.038, 20.097], [-16.073, -4.094, 22.4], [-18.812, -4.416, 22.4], [-12.194, -1.189, 22.4], [-14.932, -1.512, 22.4], [-17.671, -1.835, 22.4], [-14.476, -6.353, 22.4], [-8.315, 1.715, 22.4], [-11.053, 1.392, 22.4], [-13.792, 1.07, 22.4], [-10.597, -3.448, 22.4], [-13.335, -3.771, 22.4], [-6.718, -0.544, 22.4], [-9.456, -0.866, 22.4]]}, "notes_on_the_results": {"warnings": ["The first layer's atoms have moved sideways against one another by 0.7 Å in rms, so that layer has turned or rearranged under the rest of the film, and the results are for that structure. In PET-MAD this placing takes 1.70 J/m² to part, against a median of 1.59 for all 16."]}, "run_times": ["search of a film's placings with PET-MAD (136 atoms): 103 s on 16 vCPUs (AMD EPYC).", "r²SCAN+rVV10 relaxation of a slab, 5 runs (52 to 136 atoms): 38 to 494 s each on 16 vCPUs (AMD EPYC).", "r²SCAN+rVV10 levels of a slab (136 atoms): 52 s on 16 vCPUs (AMD EPYC)."]}